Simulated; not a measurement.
{"formula": "HfNb4Sb4", "space_group": "I4/m", "property": "Bader charges", "method": {"name": "r²SCAN, with Bader's analysis of the density", "program": "our DFT code", "known_error": "In our tests on over 100 crystals, our DFT code's and VASP's mean charges of an element differed by 0.01 e in the median, and by about 0.3 e at most, in perchlorates, where our DFT code's match a calculation with all the electrons."}, "notes": ["A Bader charge is not an oxidation state: in a salt it's usually smaller, and in an alloy it also counts how the atoms share the space.", "Our own script averages the atoms' charges, and gives any maximum of the density on a bond between two like atoms of a non-metal or metalloid to those atoms.", "Electrons between the atoms, as in an electride, count as an atom's unless the density has a maximum there.", "The values leave out spin–orbit coupling."], "structure": {"cell": {"a": 10.485, "c": 3.577}, "sites": [["Hf", "2a", 0, 0, 0], ["Nb", "8h", 0.3064, 0.3655, 0], ["Sb", "8h", 0.0505, 0.2899, 0]], "relaxed_in": "r²SCAN", "starting_structure": "a calculated one, made by putting other elements into a structure from the Materials Project or the Crystallography Open Database and relaxing it with the learned potential PET-OMat"}, "values": {"mean_charges_e": {"Hf": 1.02, "Nb": 0.59, "Sb": -0.85}, "mean_basin_volumes_Å3": {"Hf": 16.1, "Nb": 17.4, "Sb": 27.7}}, "ground_state": {"method": "r²SCAN", "program": "our DFT code", "energy_above_hull_meV_per_atom": 52, "magnetic_order": "none"}, "run_times": {"this_property": ["Our DFT code, r²SCAN single point with Bader charges (9 atoms, 648 k-points): 15 s on 16 vCPUs (Intel Xeon)."]}}